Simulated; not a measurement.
{"title": "In dissolved in ZrSi₂", "series": ["Guests in ZrSi₂, between the sites", "Guests in ZrSi₂, on the Si site", "Guests in ZrSi₂, on the Zr site", "In in silicides, between the sites", "In in silicides, on a metal's site", "In in silicides, on a non-metal's site"], "method": "Plane-wave PAW DFT in our DFT code, in a neutral periodic cell of the ideal crystal, of fixed size, at 0 K, with no zero-point energy or spin–orbit coupling. The learned potential PET-MAD-S 1.6 proposed starting structures, and gives none of the values. r²SCAN relaxed them with quicker settings: a 2×2×2 k-mesh, a smearing of 0.2 eV, coarser grids, larger cores for a host's late metals, and plane waves that fade out around 390 eV. r²SCAN's energies are single points at those structures, on a 5×5×5 mesh (interpolated from a coarser one) with that cutoff at 390 eV and a search for lower electronic and magnetic states, and are extrapolated from a smearing of 0.1 eV to none. PBEsol, RPBE and optB86b-vdW gave single points on the coarse mesh, with spin only where r²SCAN has moments and with those structures stretched to each one's own lattice, and take r²SCAN's correction for the mesh.", "definitions": "A solution energy is that of putting one guest atom in the crystal, and is positive where that costs energy. The guest comes from body-centred tetragonal In. A removed host atom goes to a reservoir at either of two limits. Each is where the host meets that pure element (hexagonal close-packed Zr; diamond-cubic Si) or, if that comes first, where the other element's vacancies cost nothing. Each method has its own limits, which are named as in r²SCAN. These are outer bounds, which ignore antisites, the host's other compounds and any that the guest would form. A relaxation volume is by how much the defect would swell the crystal at a fixed shape (which the bulk modulus also assumes), from the cell's pressure. The strain energy is roughly what that swelling would take off the solution energy, and hasn't been taken off. A route's highest saddle includes the making of any vacancy, and so is its activation energy in equilibrium, along its easiest direction. Routes and sites that aren't listed aren't compared, and may be lower.", "known_errors": "These solution energies haven't been checked against measurements. Interstitials' barriers in compounds haven't been checked against measurements. In compounds, activation energies were on average 51% off the measured ones, and 9 of 10 were too high. That misses our mark for the values. In tests, a final mesh 1.6 times as dense moved 9 solution energies by 0.03 eV on average (0.9% of their size, and 0.06 eV at most). Cells of twice the size moved 15 solution energies by 0.05 eV on average (1.4% of their size, and 0.19 eV at most). VASP in our DFT code's place moved 9 solution energies by 0.01 eV on average (0.3% of their size, and 0.03 eV at most).", "host": {"name": "ZrSi₂", "structure": "ZrSi₂ type (C49)", "space_group": "Cmcm (63)", "r²SCAN lattice constants, Å": [3.688, 14.868, 3.666], "r²SCAN bulk modulus, GPa": 133, "supercell": "120 sites, at least 13.93 Å from their images", "formation energy, eV per atom": {"r²SCAN": -0.66, "PBEsol": -0.76, "RPBE": -0.63, "optB86b-vdW": -0.67}, "r²SCAN mean Bader charges, e": {"Zr": 1.44, "Si": -0.72}, "r²SCAN chemical potentials, in eV from the pure elements'": {"Zr-rich (where Si vacancies cost nothing)": {"Zr": -0.4, "Si": -0.79}, "Si-rich": {"Zr": -1.99, "Si": 0.0}}}, "sites": {"on the Zr site": {"solution energy, eV": {"against pure Zr": {"r²SCAN": 5.2, "PBEsol": 5.19, "RPBE": 4.98, "optB86b-vdW": 5.07}, "Zr-rich (where Si vacancies cost nothing)": {"r²SCAN": 4.79, "PBEsol": 5.19, "RPBE": 4.76, "optB86b-vdW": 5.07}, "Si-rich": {"r²SCAN": 3.21, "PBEsol": 2.91, "RPBE": 3.1, "optB86b-vdW": 3.06}}, "agreement": "r²SCAN, PBEsol, RPBE and optB86b-vdW put its value against pure Zr from 4.98 to 5.20 eV, a spread of 4% of r²SCAN's value.", "in r²SCAN": {"guest's nearest atoms' distances, Å": {"Si": [2.73, 2.74, 2.74, 2.74, 2.84, 2.84, 2.85, 2.85, 3.29, 3.29]}, "guest's Bader charge, e": 0.63, "guest's Bader volume, Å³": 16.7, "guest's moment, μB": 0.0, "relaxation volume, Å³": 8.5, "those distances in the perfect crystal, Å": {"Si": [2.72, 2.72, 2.72, 2.72, 2.82, 2.82, 2.82, 2.82, 2.98, 2.98]}, "guest's distance from the site, Å": 0.33, "largest move of a host atom, Å": 0.16, "strain energy of the fixed cell, eV": 0.01, "atoms around the guest (x y z from it, Å)": "Si 0.00 -1.93 1.94; Si 1.96 -1.91 -0.01; Si -1.96 -1.91 -0.01; Si 0.00 -1.92 -1.95; Si 1.83 1.20 1.80; Si -1.83 1.20 1.80; Si 1.82 1.20 -1.83; Si -1.83 1.20 -1.83; Si 1.84 2.73 -0.01; Si -1.84 2.73 -0.01"}}, "on the Si site": {"solution energy, eV": {"against pure Si": {"r²SCAN": 0.57, "PBEsol": 0.78, "RPBE": 0.83, "optB86b-vdW": 0.74}, "Zr-rich (where Si vacancies cost nothing)": {"r²SCAN": -0.22, "PBEsol": -0.35, "RPBE": 0.0, "optB86b-vdW": -0.27}, "Si-rich": {"r²SCAN": 0.57, "PBEsol": 0.78, "RPBE": 0.83, "optB86b-vdW": 0.74}}, "agreement": "r²SCAN, PBEsol, RPBE and optB86b-vdW put its value against pure Si from 0.57 to 0.83 eV, a spread of 46% of r²SCAN's value.", "in r²SCAN": {"guest's nearest atoms' distances, Å": {"Si": [2.7, 2.7, 2.7, 2.7, 3.43, 3.43, 3.45, 3.45], "Zr": [2.91, 2.91, 2.92, 2.92]}, "guest's Bader charge, e": -0.12, "guest's Bader volume, Å³": 19.3, "guest's moment, μB": 0.0, "relaxation volume, Å³": 8.1, "those distances in the perfect crystal, Å": {"Si": [2.6, 2.6, 2.6, 2.6], "Zr": [2.82, 2.82, 2.82, 2.82]}, "guest's distance from the site, Å": 0.0, "largest move of a host atom, Å": 0.1, "strain energy of the fixed cell, eV": 0.01, "atoms around the guest (x y z from it, Å)": "Si -1.92 -0.01 1.90; Si 1.92 -0.01 1.90; Si -1.92 -0.01 -1.90; Si 1.92 -0.01 -1.90; Zr -1.91 2.20 0.00; Zr 1.91 2.20 0.00; Zr 0.00 -2.21 1.91; Zr 0.00 -2.21 -1.91; Si 0.00 2.91 -1.82; Si 0.00 2.91 1.82; Si 1.82 -2.93 0.00; Si -1.82 -2.93 0.00", "each Wyckoff site's energy over the lowest, with the quicker settings, eV": [["4c", 0.65], ["4c", 0.0]]}}, "added, as an interstitial": {"solution energy, eV": {"r²SCAN": 3.8, "PBEsol": 3.79, "RPBE": 3.9, "optB86b-vdW": 3.92}, "agreement": "r²SCAN, PBEsol, RPBE and optB86b-vdW put it from 3.79 to 3.92 eV, a spread of 3% of r²SCAN's value.", "in r²SCAN": {"form": "The guest is on a site of Si, 0.05 Å from its centre. An atom of Si (4.2 Å from the guest) lies off the sites, 2.3 Å from an atom of Si.", "guest's nearest atoms' distances, Å": {"Si": [2.62, 2.67, 2.7, 2.72], "Zr": [2.89, 2.91, 2.94, 2.95]}, "guest's Bader charge, e": -0.14, "guest's Bader volume, Å³": 19.3, "guest's moment, μB": 0.0, "relaxation volume, Å³": 23.3, "atoms around the guest (x y z from it, Å)": "Si -2.05 -0.08 -1.63; Si 1.89 0.03 1.89; Si 1.94 0.01 -1.88; Si -1.95 0.03 1.90; Zr 1.89 -2.19 -0.02; Zr -0.04 2.22 1.88; Zr -0.07 2.20 -1.95; Zr -1.95 -2.21 0.01; Si -0.02 -2.90 1.80; Si 1.78 2.92 -0.03; Si -0.04 -2.89 -1.84; Si -1.86 2.96 -0.02", "strain energy of the fixed cell, eV": 0.11}}}, "compared": {"Zr-rich (where Si vacancies cost nothing)": {"lowest of these sites": {"r²SCAN": "Si site", "PBEsol": "Si site", "RPBE": "Si site", "optB86b-vdW": "Si site"}, "each route's highest saddle over the guest on its lowest site, eV": {"as an interstitial": {"r²SCAN": 5.79, "PBEsol": 5.97, "RPBE": 5.55, "optB86b-vdW": 5.91}, "by Si vacancies": {"r²SCAN": 1.22, "PBEsol": 1.12, "RPBE": 1.03, "optB86b-vdW": 1.03}}, "lowest of these routes": {"r²SCAN": "by Si vacancies", "PBEsol": "by Si vacancies", "RPBE": "by Si vacancies", "optB86b-vdW": "by Si vacancies"}}, "Si-rich": {"lowest of these sites": {"r²SCAN": "Si site", "PBEsol": "Si site", "RPBE": "Si site", "optB86b-vdW": "Si site"}, "each route's highest saddle over the guest on its lowest site, eV": {"as an interstitial": {"r²SCAN": 5.0, "PBEsol": 4.83, "RPBE": 4.72, "optB86b-vdW": 4.91}, "by Si vacancies": {"r²SCAN": 2.01, "PBEsol": 2.26, "RPBE": 1.86, "optB86b-vdW": 2.04}}, "lowest of these routes": {"r²SCAN": "by Si vacancies", "PBEsol": "by Si vacancies", "RPBE": "by Si vacancies", "optB86b-vdW": "by Si vacancies"}}}, "run_times": ["r²SCAN relaxation of the perfect supercell, in our DFT code (120 atoms): 83 s on 16 vCPUs (AMD EPYC).", "r²SCAN single points at the full cutoff, on the fine mesh with a search for lower electronic states, and on the coarse mesh, in our DFT code, 8 runs (120 to 121 atoms): 25 to 34 s each on one H100.", "single points in PBEsol, RPBE, optB86b-vdW, in our DFT code, 4 runs (120 to 121 atoms): 9 to 29 s each on one H100.", "relaxations of a reference crystal or molecule in each functional, in our DFT code, 8 runs (2 to 8 atoms): 5 to 55 s each on 8 vCPUs (AMD EPYC).", "a search for single sites' forms with the learned potential PET-MAD-S 1.6, which only proposes structures, 2 runs (120 atoms): 109 to 177 s each on 4 vCPUs (AMD EPYC).", "r²SCAN relaxations of one site, in our DFT code, 2 runs (120 atoms): 89 to 229 s each on 8 vCPUs (Intel Xeon 6975P-C).", "a search for forms and paths with the learned potential PET-MAD-S 1.6, which only proposes structures, 2 runs (121 atoms): 2,487 to 2,546 s each on 8 vCPUs (AMD EPYC, Intel Xeon).", "a stretch of the search for the lowest path, which is many r²SCAN relaxations and elastic bands, in our DFT code (121 atoms): 211 s on one H100."]}